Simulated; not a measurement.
{"series": "Permittivity and gap: anatase TiO₂ with 1 M for Ti and 2 interstitial H in 16 formula units, in the lowest arrangement found, stress-free", "what_changes": "M", "about": "These values are gathered from the members' own records, and the series may have further members that aren't given here. A pair of members is compared in the methods that have both. The methods disagree on it if two put it in opposite orders, each by more than any stated margin, and it's otherwise too close to tell if one is within that margin. Signs are counted likewise. A percentage is null where the mean size is within the margin. Agreement between methods doesn't show that they're right.", "quantities": [{"quantity": "1000 over the mean static permittivity", "methods_and_checks": ["DFT in VASP at 0 K, in small ordered cells, from structures that the learned potential PET-MAD proposed. Each functional has its own relaxations. A ferroelectric cell's permittivity is that of one frozen domain. So a dopant or strain that makes it more polar can lower it here, and yet raise it at room temperature, by bringing the Curie point nearer. No such permittivity has a check against measurements. Of the checks against measurements that bear on such cells, r²SCAN+rVV10 passed 1 and missed 3, as the members' records say. It missed the check of changes with doping and alloying. A doped cell is one arrangement in one shape of cell, either of which can decide the sign of a change."], "members": [{"member": "Ba", "note": "By formal charges, its ions' shifts give a polarisation in µC/cm² of 2.5 in r²SCAN+rVV10, 3 in PBEsol and 2.4 in the LDA.", "r²SCAN+rVV10": 26.6, "PBEsol": 25.1, "LDA": 29.1}, {"member": "Be", "note": "By formal charges, its ions' shifts give a polarisation in µC/cm² of 7.1 in r²SCAN+rVV10, 7.1 in PBEsol and 7.5 in the LDA.", "r²SCAN+rVV10": 22.4, "PBEsol": 20.8, "LDA": 24.3}, {"member": "Ca", "note": "By formal charges, its ions' shifts give a polarisation in µC/cm² of 1 in r²SCAN+rVV10, 0.5 in PBEsol and 0.9 in the LDA.", "r²SCAN+rVV10": 23.4, "PBEsol": 22.0, "LDA": 26.9}, {"member": "Mg", "note": "By formal charges, its ions' shifts give a polarisation in µC/cm² of 2.3 in r²SCAN+rVV10, 2.1 in PBEsol and 2 in the LDA.", "r²SCAN+rVV10": 21.5, "PBEsol": 19.9, "LDA": 25.0}, {"member": "Pb", "note": "By formal charges, its ions' shifts give a polarisation in µC/cm² of 2.9 in r²SCAN+rVV10, 3 in PBEsol and 2.4 in the LDA.", "r²SCAN+rVV10": 25.9, "PBEsol": 24.5, "LDA": 28.3}, {"member": "Sr", "note": "By formal charges, its ions' shifts give a polarisation in µC/cm² of 2.7 in r²SCAN+rVV10, 2.7 in PBEsol and 2.1 in the LDA.", "r²SCAN+rVV10": 26.4, "PBEsol": 24.9, "LDA": 28.8}, {"member": "Zn", "note": "By formal charges, its ions' shifts give a polarisation in µC/cm² of 1.7 in r²SCAN+rVV10, 1.5 in PBEsol and 1.5 in the LDA.", "r²SCAN+rVV10": 20.6, "PBEsol": 19.8, "LDA": 24.7}], "agreement": {"margin": 0.4, "all methods": {"on_each_member's_sign": {"agree": 7, "disagree": 0}, "on_each_pair's_order": {"agree": 16, "disagree": 1, "too_close_to_tell": 4}}, "PBEsol against r²SCAN+rVV10": {"on_each_member's_sign": {"agree": 7, "disagree": 0}, "on_each_pair's_order": {"agree": 18, "disagree": 0, "too_close_to_tell": 3}, "mean_difference": -1.4, "mean_absolute_difference_as_percent_of_the_mean_size": 5.9, "mean_absolute_difference_in_changes_between_members_as_percent_of_their_mean_size": 9.3}, "LDA against r²SCAN+rVV10": {"on_each_member's_sign": {"agree": 7, "disagree": 0}, "on_each_pair's_order": {"agree": 17, "disagree": 1, "too_close_to_tell": 3}, "mean_difference": 2.9, "mean_absolute_difference_as_percent_of_the_mean_size": 12.2, "mean_absolute_difference_in_changes_between_members_as_percent_of_their_mean_size": 31.6}}}, {"quantity": "the permittivity between fields of ±1 MV/cm along the most polarisable axis", "methods_and_checks": ["DFT in VASP at 0 K, in small ordered cells, from structures that the learned potential PET-MAD proposed. Each functional has its own relaxations. Of the checks against measurements that bear on such cells, r²SCAN+rVV10 passed none and missed 1, as the members' records say. A doped cell is one arrangement in one shape of cell, either of which can decide the sign of a change."], "members": [{"member": "Ba", "r²SCAN+rVV10": 41.7, "PBEsol": 44.3, "LDA": 37.8}, {"member": "Be", "r²SCAN+rVV10": 58.7, "PBEsol": 63.4, "LDA": 52.3}, {"member": "Ca", "r²SCAN+rVV10": 49.9, "PBEsol": 53.5, "LDA": 43.3}, {"member": "Mg", "r²SCAN+rVV10": 57.8, "PBEsol": 62.2, "LDA": 48.8}, {"member": "Pb", "r²SCAN+rVV10": 43.5, "PBEsol": 46.1, "LDA": 39.4}, {"member": "Sr", "r²SCAN+rVV10": 43.3, "PBEsol": 45.7, "LDA": 39.2}, {"member": "Zn", "r²SCAN+rVV10": 59.9, "PBEsol": 62.7, "LDA": 49.5}], "agreement": {"margin": 1.6, "all methods": {"on_each_member's_sign": {"agree": 7, "disagree": 0}, "on_each_pair's_order": {"agree": 15, "disagree": 0, "too_close_to_tell": 6}}, "PBEsol against r²SCAN+rVV10": {"on_each_member's_sign": {"agree": 7, "disagree": 0}, "on_each_pair's_order": {"agree": 16, "disagree": 0, "too_close_to_tell": 5}, "mean_difference": 3.3, "mean_absolute_difference_as_percent_of_the_mean_size": 6.5, "mean_absolute_difference_in_changes_between_members_as_percent_of_their_mean_size": 11.5}, "LDA against r²SCAN+rVV10": {"on_each_member's_sign": {"agree": 7, "disagree": 0}, "on_each_pair's_order": {"agree": 15, "disagree": 0, "too_close_to_tell": 6}, "mean_difference": -6.36, "mean_absolute_difference_as_percent_of_the_mean_size": 12.5, "mean_absolute_difference_in_changes_between_members_as_percent_of_their_mean_size": 31.9}}}, {"quantity": "the gap, in eV", "methods_and_checks": ["DFT in VASP at 0 K, in small ordered cells, from structures that the learned potential PET-MAD proposed. Each functional has its own relaxations, but for the hybrids and any G₀W₀, which are on the r²SCAN+rVV10 structures. Of the checks against measurements that bear on such cells, HSE06 passed 1 and missed none, as the members' records say. A doped cell is one arrangement in one shape of cell, either of which can decide the sign of a change."], "members": [{"member": "Ba", "r²SCAN+rVV10": 2.44, "PBEsol": 2.05, "LDA": 2.07, "HSE06": 3.64, "dielectric-dependent hybrid": 3.55}, {"member": "Be", "r²SCAN+rVV10": 2.53, "PBEsol": 2.16, "LDA": 2.12, "HSE06": 3.67, "dielectric-dependent hybrid": 3.56}, {"member": "Ca", "r²SCAN+rVV10": 2.57, "PBEsol": 2.21, "LDA": 2.25, "HSE06": 3.74, "dielectric-dependent hybrid": 3.66}, {"member": "Mg", "r²SCAN+rVV10": 2.53, "PBEsol": 2.16, "LDA": 2.15, "HSE06": 3.68, "dielectric-dependent hybrid": 3.58}, {"member": "Pb", "r²SCAN+rVV10": 1.77, "PBEsol": 1.47, "LDA": 1.41, "HSE06": 2.67, "dielectric-dependent hybrid": 2.69}, {"member": "Sr", "r²SCAN+rVV10": 2.47, "PBEsol": 2.08, "LDA": 2.11, "HSE06": 3.66, "dielectric-dependent hybrid": 3.58}, {"member": "Zn", "r²SCAN+rVV10": 2.52, "PBEsol": 2.14, "LDA": 2.09, "HSE06": 3.67, "dielectric-dependent hybrid": 3.55}], "agreement": {"margin": 0.02, "all methods": {"on_each_member's_sign": {"agree": 7, "disagree": 0}, "on_each_pair's_order": {"agree": 12, "disagree": 1, "too_close_to_tell": 8}}, "PBEsol against r²SCAN+rVV10": {"on_each_member's_sign": {"agree": 7, "disagree": 0}, "on_each_pair's_order": {"agree": 18, "disagree": 0, "too_close_to_tell": 3}, "mean_difference": -0.366, "mean_absolute_difference_as_percent_of_the_mean_size": 15.2, "mean_absolute_difference_in_changes_between_members_as_percent_of_their_mean_size": 12.9}, "LDA against r²SCAN+rVV10": {"on_each_member's_sign": {"agree": 7, "disagree": 0}, "on_each_pair's_order": {"agree": 15, "disagree": 0, "too_close_to_tell": 6}, "mean_difference": -0.376, "mean_absolute_difference_as_percent_of_the_mean_size": 15.6, "mean_absolute_difference_in_changes_between_members_as_percent_of_their_mean_size": 17.0}, "HSE06 against r²SCAN+rVV10": {"on_each_member's_sign": {"agree": 7, "disagree": 0}, "on_each_pair's_order": {"agree": 14, "disagree": 0, "too_close_to_tell": 7}, "mean_difference": 1.13, "mean_absolute_difference_as_percent_of_the_mean_size": 46.9, "mean_absolute_difference_in_changes_between_members_as_percent_of_their_mean_size": 38.6}, "dielectric-dependent hybrid against r²SCAN+rVV10": {"on_each_member's_sign": {"agree": 7, "disagree": 0}, "on_each_pair's_order": {"agree": 13, "disagree": 1, "too_close_to_tell": 7}, "mean_difference": 1.05, "mean_absolute_difference_as_percent_of_the_mean_size": 43.6, "mean_absolute_difference_in_changes_between_members_as_percent_of_their_mean_size": 29.9}}}]}